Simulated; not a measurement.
{"formula": "K4Ba3PaO8", "space_group": "C2/m", "property": "effective masses", "method": {"name": "r²SCAN without spin–orbit coupling or phonons, as the bare bands' conductivity masses, averaged over each edge's carriers at 300 K", "program": "The DFT code and BoltzTraP2 26.3.1", "known_error": "We have no test on magnets or on f bands, whose masses depend strongly on the functional."}, "notes": ["A carrier's mass is the harmonic mean over directions.", "The distance to the next band is the least at one k-point, among the states within 0.1 eV of the edge.", "A density-of-states mass is that of one band with both spins which would hold as many carriers.", "The moments are held in their order, which a real crystal may have lost at 300 K. Another order, even of nearly the same energy, can halve or double a heavy mass.", "The calculated cell is nearly 2 copies of a smaller one. That folds the bands, so the next band can be the same one, brought from another wavevector.", "In reality an actinide's 5f bands are much changed by spin–orbit coupling and by correlation, which are left out, so the figures for any edge that is made of them are only a rough guide.", "The remaining notes are on the crystal's structure and ground state.", "Few compounds of Pa have been made, so a missing competing phase is likelier than usual.", "The ground state's two gaps alone don't show whether spin–orbit coupling has inverted the bands.", "Where the moments lie on non-metals, the gap in r²SCAN can be far narrower than a hybrid functional's.", "With spin–orbit coupling a gap in r²SCAN is usually too narrow, unless the bands are inverted, so it needn't be nearer the real one than the gap without.", "r²SCAN can choose the wrong magnetic order, or give one to a crystal that really has none."], "caution": "Some of these results are doubtful; see the notes after them.", "structure": {"cell": {"a": 13.083, "b": 7.758, "c": 7.663, "beta": 125.65}, "sites": [["K", "2a", 0, 0, 0], ["K", "2b", 0, 0.5, 0], ["K", "4f", 0.25, 0.25, 0.5], ["Ba", "2c", 0, 0, 0.5], ["Ba", "4e", 0.25, 0.25, 0], ["Pa", "2d", 0, 0.5, 0.5], ["O", "4i", 0.2293, 0, 0.7407], ["O", "4i", 0.2909, 0, 0.2773], ["O", "8j", 0.0051, 0.2923, 0.7059]], "relaxed_in": "r²SCAN", "starting_structure": "a calculated one from the Alexandria database"}, "values": {"electron_mass_mₑ": 1.9, "electron_masses_by_direction_mₑ": {"at 9° from the normal to the bc plane": 0.71, "along b": 8.2, "at 9° from c": 14}, "electron_density_of_states_mass_mₑ": 2.5, "effective_density_of_conduction_states_at_300_K_per_cm3": 9.9e+19, "distance_to_the_next_conduction_band_of_its_spin_eV": 3.21, "distance_to_the_conduction_bottom_of_the_other_spin_eV": 3.13, "hole_mass_mₑ": 2.6, "hole_masses_by_direction_mₑ": {"at 17° from the normal to the bc plane": 1.3, "along b": 4.0, "at 17° from c": 7.3}, "hole_density_of_states_mass_mₑ": 3.4, "effective_density_of_valence_states_at_300_K_per_cm3": 1.5e+20, "distance_to_the_next_valence_band_of_its_spin_eV": 0.0, "distance_to_the_valence_top_of_the_other_spin_eV": 0.0}, "ground_state": {"method": "r²SCAN", "program": "dft", "energy_above_hull_meV_per_atom": 69, "magnetic_order": "ferromagnetic", "kind_of_order_is_decided_in_this_method": false}, "notes_on_the_results": {"notes": ["Spin–orbit coupling, which is left out, takes much of r²SCAN's gap, so the real masses may be far from these, and even several times lighter.", "The gap of these bands, 0.33 eV, is well under HSE06's, 1.25, so their edges may be other states than the real ones, or have other shapes.", "The remaining notes are on the crystal's structure and ground state.", "The crystal's relaxation began in space group R-3m with 16 atoms in the primitive cell, and didn't keep that symmetry.", "The magnetic order is undecided, since the lowest states are too close to rank with confidence.", "The gap depends on the order: in r²SCAN and on the same k-points, another state, with opposed spins and no net moment, has a gap that is 0.07 eV wider."]}, "run_times": {"this_property": ["r²SCAN single point with band energies, 5 runs (16 atoms, 5×5×5 k-mesh, spin-polarised): from 31 s (bands at 57 k-points) to 3.2 min (bands at 291 k-points) on 16 vCPUs (Intel Xeon), summing to 6.3 min.", "BoltzTraP2, band interpolation and Boltzmann transport (16 atoms, 10 bands, 571 irreducible k-points): 11 s on 4 vCPUs (AMD EPYC).", "Together these used 1.7 vCPU-hours."]}}